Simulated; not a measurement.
{"film": "amorphous In–Ga–Zn oxide (In:Ga:Zn = 1:1:4)", "defect": "an added water molecule", "series": "Water molecules in amorphous In–Ga–Zn oxide (In:Ga:Zn = 1:1:4), from site to site", "method": "Plane-wave PAW DFT in our DFT code, at the one k-point (¼, ¼, ¼) and at the film's own fixed lattice. r²SCAN found the structures, with the middle of a smooth cutoff at 330 eV in the searches and then at 540 eV. HSE06, DD-PBE0 and HISS are single points at those structures, at 510 eV. DD-PBE0 has 1/ε∞ = 0.272 of exact exchange, by the film's calculated ε∞, and HISS is a double range-separated hybrid. An even number of electrons was relaxed without spin, and then tested for a lower magnetic state in r²SCAN, but not in the hybrids. \"HSE06, relaxed\" is no single point, but has each structure converged again in HSE06. At each charge DFT relaxed starting structures about the site. Where a first round of those gave a form of the wanted sort, with an even number of electrons, a learned potential proposed more. The lowest form of that sort was taken, which needn't be the lowest in the cell. Where hops were searched, it then settled, step by step, into any lower minimum that it reaches with its charge kept, either over less than 0.2 eV or, if that minimum is no hop away, by a way no higher than its lowest hop. The film wasn't annealed about it. Only the neutral molecule was searched, whole or split into two hydroxyls. For those, each H in turn was also tried on every O within 6 Å of the chosen one, so they needn't be neighbours. The first starts lay within about 3.5 Å of the chosen O, and were followed wherever they relaxed to. No dispersion correction was added, which would lower a molecule's energy in the film. Its turning and rattling are treated as harmonic vibrations, which is crude in a wide void. A formation energy counts from the free molecule at rest. The edges are from a 2×2×2 mesh through Γ. Electrons that spread over more than a quarter of the atoms are the band's, and give no value. Atoms' charges and spins, lengths and harmonic wavenumbers are r²SCAN's, the last with all but the defect's own atoms held. A free energy adds the ideal gases, those atoms' modes and an O₂'s spin states, less the chosen O's three modes for each O of the film that those atoms include or replace, and no other change in the film's vibrations or edges. To see whether the glass itself had relaxed, each of r²SCAN's forms was undone and relaxed, which can miss a gain. A form one hop away wasn't, and may include one. It's the end of a hop that was recorded, and others may end lower. In, Ga and Zn count as bonded to O, F or N within 2.65, 2.35 and 2.5 Å, and to Cl within 0.35 more. Two anions are bonded within 2.1 Å, or 2.3 with Cl. A metal's count of O leaves out an added O₂. Its bond to O is broken or made if it passes that length by 0.15 Å on both sides. Coordinates are in Å from the middle of the defect's anions, or from the O that has most of a lone hole, as are a form's distances to the chosen site and to other forms. The film's change leaves out any atom that is added or taken out, with its bonds.", "film's_making": "The film is modelled by 6 cubic, periodic and stoichiometric cells of 156 atoms, with no surface and no hydrogen of their own. A learned potential cooled each from a melt, at 10 K/ps from 1,900 to 700 K, at no pressure. 2 more of this film's cells were dropped for beginning to crystallise. r²SCAN relaxed the cells to zero pressure, though a cube keeps a shear stress of about 1 GPa, and aged them: it put a vacancy (neutral, and +2) or a proton at each O, or a hydride beside each metal atom, relaxed, undid that and relaxed again, and kept any form that was over 0.04 eV lower with no O–O or metal–metal bond. A wider search can still find lower ones. A sputtered or ALD film isn't made so, and its structure may differ.", "known_errors": "At 30 sites of ten such defects in three compositions, r²SCAN's search was repeated with up to twice the starts and other random shakes. Of their 55 forms, 51 kept their energy within 0.05 eV. The other four differed by 0.3 to 0.5 eV (20 to 35% of r²SCAN's mean gap), two each way, so a search can miss a lower form. In cells four times as large, relaxed again in r²SCAN at the lower cutoff and with no new search, 55 formation energies moved by 0.13 eV, and 39 levels by 0.12 (root mean squares; both about 9% of that gap). Those of charged added O, of two holes and of two trapped electrons moved by up to 0.5. At the same structures, 16 r²SCAN levels differed in VASP by 0.04 eV, and 47 formation energies by 0.08 (root mean squares; 3 and 6% of that gap).", "lab_check": "No energy or level of this defect in an amorphous film was compared with a measurement, so those and their trends with composition are unchecked. In crystals, the enthalpies of making Zn(OH)₂, GaOOH and In(OH)₃ from their metals' oxides and water vapour were compared with measured ones, at 298 K and with r²SCAN's harmonic modes. HSE06's were 20% off (0.14 eV for each H₂O; a root mean square), within our bar of 0.2 eV, DD-PBE0's 19%, HISS's 18% and r²SCAN's 6%. HSE06's changes between metals were off by 97% of the measured changes (0.2 eV), which misses our bar of 50%, mostly as it binds GaOOH's water too weakly. The other hybrids' were about as far off, and r²SCAN's by 25%.", "cell": {"atoms": "In12 Ga12 Zn48 O84", "side_Å": 12.46, "film's_density_g/cm³": 5.7}, "site": "cell 3, site 151, an O that was chosen beside its cell's widest void", "cell's_gap_eV": {"r²SCAN": 1.22, "HSE06": 2.38, "DD-PBE0": 3.29, "HISS": 3.27, "HSE06, relaxed": 2.44}, "charges": [{"charge": "0", "starting_structures": "166", "it_is": "two hydroxyls", "its_anions": [{"atom": "O", "its_metals_(and_how_many_O_each_has)": "Zn at 2.06 Å (4 O), Zn at 2.07 Å (4 O), Zn at 2.14 Å (4 O)", "Bader_charge_e": -1.28}, {"atom": "O", "its_metals_(and_how_many_O_each_has)": "Ga at 2.02 Å (5 O), Zn at 2.03 Å (4 O), Zn at 2.24 Å (5 O)", "Bader_charge_e": -1.3}], "hydrogen": [{"nearest_O_Å": 0.975, "next_O_Å": 1.85, "between_those_O_Å": 2.77, "nearest_O's_metals": "Ga at 2.02 Å (5 O), Zn at 2.03 Å (4 O), Zn at 2.24 Å (5 O)", "other_H_Å": 6.581, "Bader_charge_e": 0.6}, {"nearest_O_Å": 0.988, "next_O_Å": 1.86, "between_those_O_Å": 2.83, "nearest_O's_metals": "Zn at 2.06 Å (4 O), Zn at 2.07 Å (4 O), Zn at 2.14 Å (4 O)", "other_H_Å": 6.581, "Bader_charge_e": 0.61}], "from_the_chosen_site_Å": 2.43, "film's_change": {"furthest_move": "Zn by 1.00 Å", "move_over_0.5_Å": "1 Zn and 1 O", "bonds_broken": "3 Zn–O", "bonds_made": "2 Zn–O"}, "its_own_atoms'_wavenumbers_cm⁻¹": [3519, 3296, 1043, 969, 950, 806, 439, 374, 366, 339, 285, 255], "formation_energy_eV": {"r²SCAN": -1.19, "HSE06": -0.93, "DD-PBE0": -0.97, "HISS": -1.11, "HSE06, relaxed": -0.93}, "to_add_for_a_free_energy_eV": {"against": "0.01 bar of H₂O", "100 °C": 0.86}, "lowest_form_of_the_other_sort": {"it_is": "a whole molecule", "its_anions": [{"atom": "O", "its_metals_(and_how_many_O_each_has)": "Zn at 2.24 Å (5 O), Zn at 2.43 Å (5 O)", "Bader_charge_e": -1.27}], "hydrogen": [{"nearest_O_Å": 0.976, "next_O_Å": 1.96, "between_those_O_Å": 2.9, "nearest_O's_metals": "Zn at 2.24 Å (5 O), Zn at 2.43 Å (5 O)", "other_H_Å": 1.629, "Bader_charge_e": 0.62}, {"nearest_O_Å": 0.996, "next_O_Å": 1.72, "between_those_O_Å": 2.67, "nearest_O's_metals": "Zn at 2.24 Å (5 O), Zn at 2.43 Å (5 O)", "other_H_Å": 1.629, "Bader_charge_e": 0.63}], "from_the_chosen_site_Å": 2.73, "film's_change": {"furthest_move": "O by 0.43 Å", "bonds_broken": "1 Zn–O"}, "its_own_atoms'_wavenumbers_cm⁻¹": [3518, 3090, 1572, 906, 726, 656, 297, 226, 177], "formation_energy_eV": {"r²SCAN": -0.66, "HSE06": -0.33, "DD-PBE0": -0.35, "HISS": -0.43, "HSE06, relaxed": -0.33}, "to_add_for_a_free_energy_eV": {"against": "0.01 bar of H₂O", "100 °C": 0.83}}}], "two_hydroxyls_over_the_whole_molecule_eV": {"r²SCAN": -0.52, "HSE06": -0.6, "DD-PBE0": -0.61, "HISS": -0.68, "HSE06, relaxed": -0.6}, "note_on_the_runs": "A run of rough relaxations has up to four, with the time of all and the steps of the longest.", "run_times": ["rough r²SCAN relaxations of a search, in our DFT code, 44 runs (156 to 159 atoms): 162 to 1,907 s each on 4 vCPUs (AMD EPYC, Intel Xeon).", "relaxations with a learned potential, and not DFT (159 atoms): 5 s on one shared H100.", "r²SCAN relaxation and single point, in our DFT code, 2 runs (159 atoms): 175 to 482 s each on 8 vCPUs (AMD EPYC, Intel Xeon).", "single points in HSE06, DD-PBE0, HISS, with the search for lower states, in our DFT code, 2 runs (159 atoms): 46 to 69 s each on one H100.", "HSE06 relaxation and single point, in our DFT code, 2 runs (159 atoms): 23 to 28 s each on one H100.", "r²SCAN force constants by finite differences, in our DFT code, 3 runs (156 to 159 atoms): 176 to 1,224 s each on 8 vCPUs (AMD EPYC, Intel Xeon).", "the molecule H₂O in each method, with its modes, in our DFT code (3 atoms): 414 s on 8 vCPUs (Intel Xeon).", "rough r²SCAN relaxations of a search, in our DFT code (156 atoms): 44 s on 8 vCPUs (AMD EPYC).", "r²SCAN relaxation and single point, in our DFT code (156 atoms): 13 s on one H200.", "single points in HSE06, DD-PBE0, HISS, with the search for lower states, in our DFT code (156 atoms): 42 s on one H200.", "HSE06 relaxation and single point, in our DFT code (156 atoms): 19 s on one H200.", "single points in r²SCAN, HSE06, DD-PBE0, HISS, with the search for lower states, in our DFT code (156 atoms): 111 s on one H200.", "single points in HSE06, with the search for lower states, in our DFT code (156 atoms): 31 s on one H200."]}